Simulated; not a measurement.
{"formula": "EuCd2P2", "space_group": "P-3m1", "property": "relaxed structure and ground state", "method": {"name": "revPBE", "program": "dft", "in_general": "The crystal is relaxed with density functional theory in a plane-wave PAW code, using revPBE, a GGA functional, with spin. DFT starts from a learned potential's guess (PET-MAD or PET-OMat) where that lies near the starting structure, and from the starting structure too where the guess goes far. A few collinear magnetic orders are tried wherever a moment survives, and the relaxation keeps the starting symmetry unless such an order lowers it. All this is at 0 K, for perfectly ordered crystals, without zero-point energy, spin–orbit coupling, a Hubbard U or long-range dispersion forces."}, "notes": ["Eu's 4f electrons are in the valence. Functionals often place such levels poorly, and we haven't tested revPBE on them."], "caution": "Some of these results are doubtful; see the notes after them.", "structure": {"cell": {"a": 4.396, "c": 7.186}, "sites": [["Eu", "1a", 0, 0, 0], ["Cd", "2d", "1/3", "2/3", 0.3609], ["P", "2d", "1/3", "2/3", 0.7548]], "relaxed_in": "revPBE", "starting_structure": "a calculated one from the Materials Project", "before_relaxation": {"space_group": "P-3m1", "cell": {"a": 4.34, "c": 7.133}, "sites": [["Eu", "1a", 0, 0, 0], ["Cd", "2d", "1/3", "2/3", 0.3616], ["P", "2d", "1/3", "2/3", 0.753]]}}, "values": {"volume_Å3_per_atom": 24.05, "density_g_per_cm3": 6.06, "formation_energy_eV_per_atom": -0.614, "band_gap_eV": 0.0, "magnetic_order": "ferromagnetic", "net_spin_moment_μB_per_formula_unit": 6.99, "largest_atomic_spin_moment_μB": 6.79}, "notes_on_the_results": {"notes": ["Relaxed EuCd₂P₂: space group P-3m1, 5 atoms in the primitive cell, 24.05 Å³ per atom, 6.06 g/cm³", "Neighbours: Eu has 6 P at 3.09 Å and 6 Cd at 3.63 Å [EuP₆ octahedron]. Cd has 4 P (3 at 2.67 and 1 at 2.83 Å), 3 Cd at 3.23 Å and 3 Eu at 3.63 Å [CdP₄ tetrahedron]. P has 4 Cd (3 at 2.67 and 1 at 2.83 Å) and 3 Eu at 3.09 Å.", "Formation energy: −0.614 eV per atom, from bcc Eu (space group Im-3m, antiferromagnetic in revPBE), hcp Cd (space group P6_3/mmc) and black P (space group Cmce; measured enthalpies usually start from red P or else from white P, which lies higher).", "Magnetism: undecided, since the lowest states are too close to rank with confidence. One has opposed spins and no net moment, and the results here are for another, which is ferromagnetic, with a net moment of 6.99 μB per formula unit (μ₀M = 0.677 T). The moments within atomic spheres, whose radii are about 0.4 of each atom's shortest bond and so grow with it, are Eu 6.79 μB.", "This is the lowest state found from five collinear starts. On the structure relaxed from parallel spins, rougher runs with fewer k-points give the states these energies in meV per Eu, by the share of Eu–Eu pairs that are opposed: parallel, 0; none at 4.40 Å and all at 7.19 Å, +2.2; 2/3 at 4.40 Å and all at 7.19 Å, +12.1; 2/3 at 4.40 Å and half at 7.19 Å, +12.3. With the full k-points, and relaxed only where that promised a gain, the best other state lies 2.2 meV per Eu higher. The list leaves out further states, from +12.7 up.", "Band gap (revPBE): none, as the valence and conduction bands overlap, by at least 0.19 eV. The density of states at the Fermi level, averaged over about 0.1 eV, is 0.07 per eV per atom. Its spin polarisation is 71%, in favour of the majority spin. It isn't a half-metal: the minority spin has a gap of 0.93 eV, but the Fermi level lies 0.18 eV above it."]}, "run_times": {"this_calculation": ["revPBE single point, 9 runs (spin-polarised): from 4 s (5 atoms, 108 k-points) to 19 s (10 atoms, 484 k-points) on 4 vCPUs (AMD EPYC), summing to 89 s.", "revPBE single point, 2 runs (spin-polarised, light settings): 6 s (10 atoms, 256 k-points) and 10 s (20 atoms, 128 k-points) on 16 vCPUs (AMD EPYC).", "revPBE relaxation (5 atoms, 450 k-points, spin-polarised, 5 steps): 13 s on 4 vCPUs (AMD EPYC).", "revPBE single point with band energies, 2 runs (5 atoms, 968 k-points, spin-polarised): 8 s (bands at 237 k-points) and 10 s (bands at 738 k-points) on 16 vCPUs (AMD EPYC).", "revPBE single point with band energies (5 atoms, 968 k-points, bands at 4 k-points, spin-polarised): 10 s on 4 vCPUs (AMD EPYC).", "Together these used 17 vCPU-minutes."]}}